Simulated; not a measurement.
{"formula": "ZrAl3", "space_group": "I4/mmm", "property": "relaxed structure and ground state", "method": {"name": "r²SCAN+D3", "program": "dft", "in_general": "The crystal is relaxed with density functional theory in a plane-wave PAW code, using r²SCAN+D3, with spin. That is r²SCAN, a meta-GGA functional, with the D3(BJ) correction for dispersion forces. DFT starts from a learned potential's guess (PET-MAD or PET-OMat) where that lies near the starting structure, and from the starting structure too where the guess goes far. A few collinear magnetic orders are tried wherever a moment survives, and the relaxation keeps the starting symmetry unless such an order lowers it. All this is at 0 K, for perfectly ordered crystals, without zero-point energy, spin–orbit coupling or a Hubbard U. D3 adds an attraction between pairs of atoms, whose strength goes by their elements and their numbers of neighbours. It is used with Becke–Johnson damping and without its three-body term. D4 has one, but its pair terms differ too, since they depend on charges and have other fitted numbers. In the binding between layers, chains or molecules, that difference outweighed the triples in about half of 38 crystals that we compared. For some elements the pairs' strength can change abruptly with the number of neighbours, which put steps of up to 75 meV per atom in the energies of their measured crystals as we scaled the cells. Such steps turned up with Cr, Mn, Fe, Co, Ni, Ge, Mo, Tc, Ru, Pd, In, Sn, W, Re, Tl and Pb, though seldom with some of them."}, "values": {"volume_Å3_per_atom": 16.95, "density_g_per_cm3": 4.22, "formation_energy_eV_per_atom": -0.532, "band_gap_eV": 0.0, "magnetic_order": "none"}, "structure": {"cell": {"a": 3.979, "c": 17.126}, "sites": [["Zr", "4e", 0, 0, 0.119], ["Al", "4c", 0, 0.5, 0], ["Al", "4d", 0, 0.5, 0.25], ["Al", "4e", 0, 0, 0.3743]], "relaxed_in": "r²SCAN+D3", "starting_structure": "a measured one from the Crystallography Open Database", "before_relaxation": {"space_group": "I4/mmm", "cell": {"a": 3.999, "c": 17.283}, "sites": [["Zr", "4e", 0, 0, 0.1189], ["Al", "4c", 0, 0.5, 0], ["Al", "4d", 0, 0.5, 0.25], ["Al", "4e", 0, 0, 0.375]]}}, "measured": ["Measured at an unlisted temperature: a = 3.999 Å and c = 17.283 Å (Ma et al., Acta Crystallographica B, 1992; COD 2100751). The relaxed volume is 1.9% smaller. In the measured cell, the relaxed fractional coordinates put every atom within 0.02 Å of its measured place."], "notes_on_the_results": {"notes": ["Relaxed ZrAl₃: space group I4/mmm, 8 atoms in the primitive cell, 16.95 Å³ per atom, 4.22 g/cm³", "Neighbours: Zr has 12 Al (4 at 2.82, 4 at 2.85 and 4 at 3.00 Å) [cuboctahedron]. Al1 has 8 Al (4 at 2.81 and 4 at 2.93 Å) and 4 Zr at 2.85 Å [cuboctahedron]. Al2 has 8 Al (4 at 2.81 and 4 at 2.91 Å) and 4 Zr at 3.00 Å [cuboctahedron]. Al3 has 4 Zr at 2.82 Å and 8 Al (4 at 2.91 and 4 at 2.93 Å) [cuboctahedron]. The shortest Zr–Zr distance is 3.98 Å.", "Formation energy: −0.532 eV per atom, from ω-Zr (space group P6/mmm; r²SCAN+D3 puts this form 16 meV per atom lower than hcp Zr) and fcc Al (space group Fm-3m).", "Magnetism: no moments survive from a start with parallel spins.", "Band gap (r²SCAN+D3): none, so it is a metal. The density of states at the Fermi level, averaged over about 0.1 eV, is 0.24 per eV per atom."]}, "run_times": {"this_calculation": ["r²SCAN+D3 single point, 4 runs (8 atoms): from 4 s (243 k-points, spin-polarised, light settings) to 13 s (675 k-points) on 4 vCPUs, summing to 30 s.", "r²SCAN+D3 relaxation (8 atoms, 243 k-points, 6 steps): 6 s on 4 vCPUs (AMD EPYC).", "r²SCAN+D3 single point with band energies (8 atoms, 400 k-points, bands at 157 k-points): 8 s on 4 vCPUs (AMD EPYC).", "s-dftd3, D3 dispersion energies at several volumes (8 atoms): 2 s on 4 vCPUs (Intel Xeon).", "Together these used 3.1 vCPU-minutes."]}}